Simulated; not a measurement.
{"formula": "Y2Mo3Si4", "space_group": "P2_1/c", "property": "electric field gradients and quadrupole couplings", "method": {"name": "r²SCAN", "program": "dft", "known_error": "In our tests on 74 crystals, 83 quadrupole couplings of various elements lay typically 10% from the measured ones, and within 25% four times in five, though small ones can be far off."}, "notes": ["The gradients are for atoms at rest. Vzz is the tensor's principal value of largest size. A coupling is the size of eQVzz/h, for the isotope's tabulated quadrupole moment Q (Stone, IAEA, INDC(NDS)-0833, 2021). A site's number counts its element's sites in the structure's order.", "The remaining notes are on the crystal's structure and ground state.", "A real form can lie above another if it is made at high pressure or temperature. DFT can also misrank two forms, as r²SCAN puts rutile above anatase, and hcp Co above bcc."], "caution": "Some of these results are doubtful; see the notes after them.", "structure": {"cell": {"a": 6.849, "b": 6.913, "c": 6.736, "beta": 108.86}, "sites": [["Y", "4e", 0.3087, 0.17, 0.4373], ["Mo", "2a", 0, 0, 0], ["Mo", "4e", 0.2497, 0.6624, 0.2512], ["Si", "4e", 0.0056, 0.6313, 0.8726], ["Si", "4e", 0.4093, 0.5454, 0.6307]], "relaxed_in": "r²SCAN", "starting_structure": "a calculated one from the Materials Project"}, "values": {"sites": {"Y": {"Vzz_1e21_V_per_m2": 3.43, "asymmetry": 0.61}, "Mo1": {"Vzz_1e21_V_per_m2": 2.87, "asymmetry": 0.15, "Vzz_axis": "at 79° to its shortest bond (to Si)", "isotope": "95Mo", "quadrupole_coupling_size_MHz": 1.53, "highest_NQR_line_MHz": 0.456}, "Mo2": {"Vzz_1e21_V_per_m2": 4.01, "asymmetry": 0.37, "Vzz_axis": "at 45° to its shortest bond (to Si)", "isotope": "95Mo", "quadrupole_coupling_size_MHz": 2.13, "highest_NQR_line_MHz": 0.623}, "Si1": {"Vzz_1e21_V_per_m2": 2.16, "asymmetry": 0.51}, "Si2": {"Vzz_1e21_V_per_m2": 2.11, "asymmetry": 0.87}}}, "ground_state": {"method": "r²SCAN", "program": "dft", "energy_above_hull_meV_per_atom": 7, "magnetic_order": "none"}, "notes_on_the_results": {"notes": ["By Löwdin's projections, Mo1's d orbitals hold 5.38 electrons, and dxy + dx²−y² − (dxz + dyz)/2 − dz² is +0.03, with z along the axis of Vzz; Mo2's d orbitals hold 5.51 electrons, and dxy + dx²−y² − (dxz + dyz)/2 − dz² is +0.03, with z along the axis of Vzz. These counts move charge from anions to cations, so they compare only between sites with like neighbours, and to about 0.03 electron. A positive imbalance makes Vzz more positive, but uneven p orbitals, which aren't counted, often outweigh it.", "At Y, Si1 and Si2, a coarser mesh of k-points may change the gradient by up to a quarter, or by 0.04 × 10²¹ V/m² where it is small.", "Where the asymmetry is near 1, Vzz's sign and axis say little.", "The remaining notes are on the crystal's structure and ground state.", "The crystal lies 7 meV per atom above another structure of this formula, one built by analogy with a form of Lu₂Mo₃Si₄, in space group Pnma."]}, "run_times": {"this_property": ["r²SCAN single point with electric field gradients, 2 runs (18 atoms): 21 s (336 k-points) and 37 s (640 k-points) on 16 vCPUs (Intel Xeon).", "r²SCAN single point (18 atoms, 336 k-points): 13 s on 16 vCPUs (AMD EPYC).", "Together these used 19 vCPU-minutes."]}}